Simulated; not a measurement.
{"formula": "Na9LaSi4S12", "space_group": "C2", "property": "refractive index and optical absorption", "method": {"name": "r²SCAN by independent particles, moved to HSE06's gap, without excitons, local fields, phonons or spin–orbit coupling", "program": "dft", "known_error": "In our tests on 54 crystals with direct gaps over 1.2 eV, it missed the refractive index measured below the gap by 3% on average, while Abbe numbers were about a quarter too high, and absorption near the edge was often only half the measured."}, "notes": ["r²SCAN misplaces the f levels of La, so the transitions from or to them are unreliable.", "The onsets share the error of HSE06's gap. In our tests on 150 semiconductors to which it gave 1 to 4 eV, HSE06 missed the measured gap by 0.3 eV on average, and was up to about 1 eV too narrow in ionic ones.", "Coordinates of k are in the reciprocal axes of the conventional cell.", "The remaining notes are on the crystal's structure and ground state.", "The gap in r²SCAN is typically 20 to 30% too narrow, by our tests."], "values": {"refractive_index_at_long_wavelengths": 2.07, "electronic_permittivity": 4.29, "refractive_index_at_589_nm": 2.15, "refractive_index_at_589_nm_by_polarisation": {"perpendicular to the bc plane": 2.08, "along c": 2.18, "along b": 2.18}, "birefringence_at_long_wavelengths": 0.089, "birefringence_at_589_nm": 0.101, "abbe_number": 19, "onset_of_direct_absorption_at_1_per_μm_eV": 3.8, "onset_above_band_gap_eV": 0.31, "onset_of_direct_absorption_at_10_per_μm_eV": 4.58, "direct_absorption_at_589_nm_per_μm": 0, "efficiency_of_an_ideal_solar_cell_0.5_μm_thick_by_direct_absorption_percent": 0.5}, "structure": {"cell": {"a": 14.727, "b": 11.622, "c": 6.75, "beta": 98.68}, "sites": [["Na", "2a", 0, 0, 0], ["Na", "2a", 0, 0.3157, 0], ["Na", "2b", 0, 0.8463, 0.5], ["Na", "4c", 0.2436, 0.1672, 0.2327], ["Na", "4c", 0.2457, 0.9875, 0.7511], ["Na", "4c", 0.2481, 0.8417, 0.2505], ["La", "2b", 0, 0.5, 0.5], ["Si", "4c", 0.0792, 0.6686, 0.0237], ["Si", "4c", 0.0797, 0.1615, 0.5314], ["S", "4c", 0.121, 0.32, 0.3931], ["S", "4c", 0.1208, 0.5128, 0.8867], ["S", "4c", 0.1222, 0.662, 0.3427], ["S", "4c", 0.1264, 0.0155, 0.3868], ["S", "4c", 0.1256, 0.1654, 0.8434], ["S", "4c", 0.1257, 0.8171, 0.8906]], "relaxed_in": "r²SCAN", "starting_structure": "a guess, made by putting other elements into another crystal's structure, and relaxing or resizing it with learned potentials"}, "ground_state": {"method": "r²SCAN", "program": "dft", "energy_above_hull_meV_per_atom": 0, "magnetic_order": "none"}, "notes_on_the_results": {"notes": ["Every transition is moved up by 0.59 eV, which makes the least direct gap 3.56 eV, as in HSE06. The band gap in HSE06 is 3.50 eV, and without phonons nothing is absorbed between the two. The calculated cell is nearly 2 copies of a smaller one, whose bands it folds together, so the least direct gap here may be an indirect gap of that smaller cell.", "The transition across r²SCAN's least direct gap, at a point near k = (0.33, 0, −0.33) in this cell's folded zone, is weak: its Kane energy 2|p|²/m is 0.02 eV, as a mean over polarisations. The first transition at that point whose mean Kane energy is 1 eV or more lies 1.40 eV higher.", "The polarisations' onsets lie close together: their spread, from where one reaches 1 per μm to where all do, is 0.05 eV.", "Up to 11 eV, the mean ε₂, smoothed by 0.1 eV, has peaks of 7.1 at 7.0 eV and 7.5 at 8.5 eV."]}, "run_times": {"this_property": ["HSE06 single point with band energies (26 atoms, 24 k-points, bands at 5 k-points): 42 s on 32 vCPUs (Intel Xeon).", "r²SCAN single point with independent-particle optics (26 atoms, 30 k-points, 15-point k-mesh for the optics, 209 bands, k·p interpolation between the k-points): 4.1 min on 4 vCPUs (Intel Xeon).", "r²SCAN single point with independent-particle optics (26 atoms, 30 k-points, 1 k-point for the optics, 61 empty bands): 2.1 min on 4 vCPUs (Intel Xeon).", "Together these used 47 vCPU-minutes."]}}